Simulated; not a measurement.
{"formula": "BaUO3", "space_group": "Imma", "property": "refractive index and optical absorption", "method": {"name": "r²SCAN+U by independent particles, moved to HSE06's gap, without excitons, local fields, phonons or spin–orbit coupling", "program": "dft", "known_error": "We have no test on magnets, and in our tests on 54 other crystals with direct gaps over 1.2 eV, it missed the refractive index measured below the gap by 3% on average."}, "notes": ["In a magnet one shift for all transitions is crude, and those within an ion's own shell, which colour many such crystals, are missing. With uranium, spin–orbit coupling could lower the edge by anything from almost nothing to about 1.2 eV, and no value from this spectrum is corrected for that. If p, d or f levels of uranium form a band edge, spin–orbit coupling mixes them, which can brighten a weak or forbidden transition, though not one that parity forbids. r²SCAN+U misplaces the f levels of uranium, so the transitions from or to them are unreliable.", "Spin–orbit coupling, which is left out, splits a partly filled f shell, and may change the gap and this spectrum markedly.", "The onsets share the error of HSE06's gap. We have no test on such magnets, and in our tests on four magnetic dioxides of actinides HSE06 missed the measured gap by 0.3 eV on average.", "The remaining notes are on the crystal's structure and ground state.", "The ground state's moments on uranium are the spins alone, without the orbital moments that spin–orbit coupling brings. The real moments on uranium, and their order, may be quite different, or they may vanish.", "In our tests on UO₂, CeO₂ and CeF₃, the gap in r²SCAN+U was about 1 to 3 eV too narrow (against the measured gaps in Chen and Kaltsoyannis, J. Phys. Chem. C 126, 11426, 2022; Lukens et al., Chemical Science, 2023; and Itoh et al., Journal of Luminescence, 2009).", "With spin–orbit coupling a gap in r²SCAN+U is usually too narrow, so it needn't be nearer the real one than the gap without.", "r²SCAN+U can choose the wrong magnetic order, or give one to a crystal that really has none."], "values": {"refractive_index_at_long_wavelengths": 2.04, "electronic_permittivity": 4.17, "refractive_index_at_589_nm": 2.1, "refractive_index_at_589_nm_by_polarisation": {"along a": 2.1, "along b": 2.11, "along c": 2.1}, "birefringence_at_long_wavelengths": 0.007, "birefringence_at_589_nm": 0.006, "abbe_number": null, "onset_of_direct_absorption_at_1_per_μm_eV": 3.05, "onset_above_band_gap_eV": 0.36, "onset_of_direct_absorption_at_10_per_μm_eV": 4.29, "direct_absorption_at_589_nm_per_μm": 0, "efficiency_of_an_ideal_solar_cell_0.5_μm_thick_by_direct_absorption_percent": 3.5}, "structure": {"cell": {"a": 6.236, "b": 8.8, "c": 6.323}, "sites": [["Ba", "4e", 0, 0.25, 0.488], ["U", "4a", 0, 0, 0], ["O", "4e", 0, 0.25, 0.9158], ["O", "8g", 0.25, 0.0503, 0.25]], "relaxed_in": "r²SCAN+U (U = 1 eV on uranium)", "starting_structure": "a calculated one from the Alexandria database"}, "ground_state": {"method": "r²SCAN+U", "program": "dft", "energy_above_hull_meV_per_atom": 0, "magnetic_order": "antiferromagnetic"}, "notes_on_the_results": {"notes": ["Every transition is moved up by 1.19 eV, which makes the least direct gap 2.74 eV, as in HSE06. The band gap in HSE06 is 2.69 eV, and without phonons nothing is absorbed between the two.", "The transition across r²SCAN+U's least direct gap is forbidden or nearly so: its Kane energy 2|p|²/m is under 0.01 eV. No transition at that point up to 3.0 eV higher has a mean Kane energy of 1 eV.", "Direct absorption that is under 1 per μm, but can still matter in a thick piece, begins at the least direct gap of 2.74 eV.", "The polarisations' onsets lie close together: their spread, from where one reaches 1 per μm to where all do, is 0.02 eV.", "Up to 10 eV, the mean ε₂, smoothed by 0.1 eV, has peaks of 0.71 at 3.2 eV, 0.93 at 4.4 eV and 8.0 at 8.8 eV.", "The mean index rises by 0.0562 from 656 to 486 nm, for an Abbe number of 19.6, which doesn't count, since the crystal absorbs at or near those wavelengths.", "Sunlight (AM1.5G) offers 4.1 mA/cm² above the band gap of 2.69 eV, of which a film 500 nm thick on a mirror, with no reflection at its front, absorbs 1.6 by direct transitions. With only the radiative loss of a perfect absorber with that gap, a film's efficiency would be 3.5%."]}, "run_times": {"this_property": ["HSE06 single point with band energies, 2 runs (20 atoms, 24 k-points, bands at 4 k-points, spin-polarised): 8.7 to 10 min each on 16 vCPUs (Intel Xeon).", "PBEsol+U single point, 2 runs (20 atoms, 8 k-points, spin-polarised): 31 to 43 s each on 4 vCPUs (Intel Xeon).", "PBEsol+U search for the lowest filling of the orbitals (20 atoms, 8 k-points, spin-polarised, light settings): 1.7 min on 4 vCPUs (Intel Xeon).", "r²SCAN+U single point with independent-particle optics, 2 runs (20 atoms, 108 k-points, spin-polarised): 48 s (1 k-point for the optics, 99 empty bands) and 26 min (138 empty bands, k·p interpolation between the k-points) on 16 vCPUs (Intel Xeon).", "Together these used 12 vCPU-hours."]}}